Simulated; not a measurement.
{"formula": "La4MgTi3O12", "space_group": "P-1", "property": "infrared spectrum", "method": {"name": "r²SCAN+U (U = 1.4 eV on Ti), from the harmonic vibrations at Γ and the Born charges, with those charges from Berry phases, and with the electronic permittivity in HSE06", "program": "dft", "known_error": "In our tests of r²SCAN on 200 measured infrared and Raman lines of 41 crystals, half of the frequencies were within 1.6% and nine in ten within 7%, soft ones worst, but no intensity was compared with a measurement; none of those tests was on a magnet."}, "notes": ["In our tests HSE06's electronic permittivity was 5% below the measured one in MnO, and 7 to 25% below PBEsol+U's in four oxides.", "By symmetry, the optical modes are 24Ag, seen in Raman spectra alone; and 33Au, seen in infrared spectra alone.", "Only a few kinds of bond are examined in naming a mode's motion, so it may also stretch others.", "The lines are at their harmonic, transverse frequencies. Stability away from Γ wasn't calculated. Intensities are areas, averaged over directions and for a mole of the formula as it's written. A relative one has the largest as 100, and is null where symmetry forbids the line. Only the main shares of the kinetic energy are given.", "The remaining notes are on the crystal's structure and ground state.", "r²SCAN+U can choose the wrong magnetic order, or give one to a crystal that really has none.", "A U can give moments to a compound with one d electron that really has none, as it does the metal SrVO₃, and VO₂, whose ions really pair."], "caution": "The crystal's structure or ground state is in some doubt; see the notes after the results.", "values": {"infrared_active_lines": 33, "strongest_line_cm-1": 347, "its_intensity_km_per_mol": 2849, "total_intensity_km_per_mol": 22406, "highest_polar_longitudinal_frequency_cm-1": 691, "lines": [{"frequency_cm-1": 89, "symmetry": "Au", "relative_intensity": 0, "raman_active": false, "kinetic_energy": "La 95%"}, {"frequency_cm-1": 89, "symmetry": "Ag", "relative_intensity": null, "raman_active": true, "kinetic_energy": "La 92%"}, {"frequency_cm-1": 104, "symmetry": "Ag", "relative_intensity": null, "raman_active": true, "kinetic_energy": "La 98%"}, {"frequency_cm-1": 105, "symmetry": "Au", "relative_intensity": 3, "raman_active": false, "kinetic_energy": "La 87%"}, {"frequency_cm-1": 112, "symmetry": "Au", "relative_intensity": 3, "raman_active": false, "kinetic_energy": "La 85%"}, {"frequency_cm-1": 127, "symmetry": "Ag", "relative_intensity": null, "raman_active": true, "kinetic_energy": "La 77%, O 23%"}, {"frequency_cm-1": 132, "symmetry": "Ag", "relative_intensity": null, "raman_active": true, "kinetic_energy": "La 96%"}, {"frequency_cm-1": 141, "symmetry": "Ag", "relative_intensity": null, "raman_active": true, "kinetic_energy": "La 95%"}, {"frequency_cm-1": 157, "symmetry": "Au", "relative_intensity": 58, "raman_active": false, "kinetic_energy": "O 48%, La 33%, Ti 17%"}, {"frequency_cm-1": 157, "symmetry": "Ag", "relative_intensity": null, "raman_active": true, "kinetic_energy": "La 53%, O 47%"}, {"frequency_cm-1": 165, "symmetry": "Au", "relative_intensity": 63, "raman_active": false, "kinetic_energy": "O 43%, La 37%, Ti 19%"}, {"frequency_cm-1": 169, "symmetry": "Au", "relative_intensity": 47, "raman_active": false, "kinetic_energy": "O 40%, La 33%, Ti 27%"}, {"frequency_cm-1": 171, "symmetry": "Ag", "relative_intensity": null, "raman_active": true, "kinetic_energy": "O 58%, La 42%"}, {"frequency_cm-1": 182, "symmetry": "Ag", "relative_intensity": null, "raman_active": true, "kinetic_energy": "O 97%"}, {"frequency_cm-1": 186, "symmetry": "Au", "relative_intensity": 12, "raman_active": false, "kinetic_energy": "O 57%, Ti 28%"}, {"frequency_cm-1": 190, "symmetry": "Ag", "relative_intensity": null, "raman_active": true, "kinetic_energy": "O 73%, La 27%"}, {"frequency_cm-1": 192, "symmetry": "Au", "relative_intensity": 5, "raman_active": false, "kinetic_energy": "O 44%, Ti 42%"}, {"frequency_cm-1": 230, "symmetry": "Au", "relative_intensity": 2, "raman_active": false, "kinetic_energy": "Ti 50%, O 48%"}, {"frequency_cm-1": 253, "symmetry": "Au", "relative_intensity": 13, "raman_active": false, "kinetic_energy": "O 73%, Ti 22%"}, {"frequency_cm-1": 256, "symmetry": "Au", "relative_intensity": 11, "raman_active": false, "kinetic_energy": "O 48%, Ti 40%"}, {"frequency_cm-1": 260, "symmetry": "Ag", "relative_intensity": null, "raman_active": true, "kinetic_energy": "O 98%"}, {"frequency_cm-1": 269, "symmetry": "Au", "relative_intensity": 9, "raman_active": false, "kinetic_energy": "O 78%, Ti 16%"}, {"frequency_cm-1": 297, "symmetry": "Ag", "relative_intensity": null, "raman_active": true, "kinetic_energy": "O 98%"}, {"frequency_cm-1": 299, "symmetry": "Au", "relative_intensity": 31, "raman_active": false, "kinetic_energy": "O 59%, Ti 27%"}, {"frequency_cm-1": 305, "symmetry": "Au", "relative_intensity": 36, "raman_active": false, "kinetic_energy": "O 70%, Ti 16%"}, {"frequency_cm-1": 306, "symmetry": "Ag", "relative_intensity": null, "raman_active": true, "kinetic_energy": "O 96%"}, {"frequency_cm-1": 308, "symmetry": "Au", "relative_intensity": 9, "raman_active": false, "kinetic_energy": "O 49%, Ti 45%"}, {"frequency_cm-1": 317, "symmetry": "Ag", "relative_intensity": null, "raman_active": true, "kinetic_energy": "O 96%"}, {"frequency_cm-1": 319, "symmetry": "Au", "relative_intensity": 15, "raman_active": false, "kinetic_energy": "O 55%, Ti 25%, Mg 16%"}, {"frequency_cm-1": 328, "symmetry": "Au", "relative_intensity": 55, "raman_active": false, "kinetic_energy": "O 61%, Mg 21%, Ti 17%"}, {"frequency_cm-1": 333, "symmetry": "Au", "relative_intensity": 46, "raman_active": false, "kinetic_energy": "O 43%, Mg 36%, Ti 20%"}, {"frequency_cm-1": 335, "symmetry": "Ag", "relative_intensity": null, "raman_active": true, "kinetic_energy": "O 99%"}, {"frequency_cm-1": 345, "symmetry": "Au", "relative_intensity": 79, "raman_active": false, "kinetic_energy": "O 52%, Ti 39%"}, {"frequency_cm-1": 347, "symmetry": "Au", "relative_intensity": 100, "raman_active": false, "kinetic_energy": "O 47%, Ti 45%"}, {"frequency_cm-1": 359, "symmetry": "Au", "relative_intensity": 15, "raman_active": false, "kinetic_energy": "Ti 72%"}, {"frequency_cm-1": 368, "symmetry": "Au", "relative_intensity": 2, "raman_active": false, "kinetic_energy": "Ti 73%, Mg 16%"}, {"frequency_cm-1": 378, "symmetry": "Au", "relative_intensity": 14, "raman_active": false, "kinetic_energy": "O 55%, Ti 27%, Mg 17%"}, {"frequency_cm-1": 388, "symmetry": "Au", "relative_intensity": 9, "raman_active": false, "kinetic_energy": "Mg 49%, Ti 36%"}, {"frequency_cm-1": 403, "symmetry": "Ag", "relative_intensity": null, "raman_active": true, "kinetic_energy": "O 100%"}, {"frequency_cm-1": 405, "symmetry": "Ag", "relative_intensity": null, "raman_active": true, "kinetic_energy": "O 99%"}, {"frequency_cm-1": 426, "symmetry": "Ag", "relative_intensity": null, "raman_active": true, "kinetic_energy": "O 100%"}, {"frequency_cm-1": 433, "symmetry": "Au", "relative_intensity": 8, "raman_active": false, "kinetic_energy": "O 49%, Ti 33%"}, {"frequency_cm-1": 441, "symmetry": "Au", "relative_intensity": 3, "raman_active": false, "kinetic_energy": "O 60%, Ti 24%"}, {"frequency_cm-1": 461, "symmetry": "Ag", "relative_intensity": null, "raman_active": true, "kinetic_energy": "O 100%", "motion": "stretches Ti–O and Mg–O"}, {"frequency_cm-1": 480, "symmetry": "Ag", "relative_intensity": null, "raman_active": true, "kinetic_energy": "O 100%", "motion": "stretches Ti–O"}, {"frequency_cm-1": 483, "symmetry": "Ag", "relative_intensity": null, "raman_active": true, "kinetic_energy": "O 100%"}, {"frequency_cm-1": 493, "symmetry": "Au", "relative_intensity": 7, "raman_active": false, "kinetic_energy": "O 82%", "motion": "stretches Ti–O"}, {"frequency_cm-1": 496, "symmetry": "Au", "relative_intensity": 13, "raman_active": false, "kinetic_energy": "O 92%", "motion": "stretches Ti–O"}, {"frequency_cm-1": 507, "symmetry": "Au", "relative_intensity": 35, "raman_active": false, "kinetic_energy": "O 89%", "motion": "stretches Ti–O"}, {"frequency_cm-1": 510, "symmetry": "Ag", "relative_intensity": null, "raman_active": true, "kinetic_energy": "O 100%", "motion": "stretches Ti–O"}, {"frequency_cm-1": 513, "symmetry": "Au", "relative_intensity": 18, "raman_active": false, "kinetic_energy": "O 93%", "motion": "stretches Ti–O"}, {"frequency_cm-1": 528, "symmetry": "Au", "relative_intensity": 23, "raman_active": false, "kinetic_energy": "O 88%", "motion": "stretches Ti–O"}, {"frequency_cm-1": 544, "symmetry": "Au", "relative_intensity": 26, "raman_active": false, "kinetic_energy": "O 91%", "motion": "stretches Ti–O"}, {"frequency_cm-1": 560, "symmetry": "Au", "relative_intensity": 15, "raman_active": false, "kinetic_energy": "O 79%, Ti 20%", "motion": "stretches Ti–O"}, {"frequency_cm-1": 605, "symmetry": "Ag", "relative_intensity": null, "raman_active": true, "kinetic_energy": "O 98%", "motion": "stretches Ti–O"}, {"frequency_cm-1": 643, "symmetry": "Ag", "relative_intensity": null, "raman_active": true, "kinetic_energy": "O 100%", "motion": "stretches Ti–O"}, {"frequency_cm-1": 675, "symmetry": "Ag", "relative_intensity": null, "raman_active": true, "kinetic_energy": "O 100%", "motion": "stretches Ti–O"}]}, "structure": {"cell": {"a": 5.6, "b": 5.631, "c": 7.894, "alpha": 89.15, "beta": 90, "gamma": 89.62}, "sites": [["La", "2i", 0.0107, 0.4543, 0.2476], ["La", "2i", 0.496, 0.9628, 0.2489], ["Mg", "1a", 0, 0, 0], ["Ti", "1b", 0, 0, 0.5], ["Ti", "1e", 0.5, 0.5, 0], ["Ti", "1h", 0.5, 0.5, 0.5], ["O", "2i", 0.0812, 0.9836, 0.7463], ["O", "2i", 0.2243, 0.7058, 0.0419], ["O", "2i", 0.2115, 0.6989, 0.4575], ["O", "2i", 0.2952, 0.204, 0.4574], ["O", "2i", 0.2929, 0.2215, 0.0432], ["O", "2i", 0.4191, 0.4868, 0.7569]], "relaxed_in": "r²SCAN+U (U = 1.4 eV on Ti)", "starting_structure": "a calculated one from the Materials Project"}, "ground_state": {"method": "r²SCAN+U", "program": "dft", "energy_above_hull_meV_per_atom": 2, "magnetic_order": "ferromagnetic", "kind_of_order_is_decided_in_this_method": false}, "notes_on_the_results": {"notes": ["The Born charges, as means over directions and each element's atoms, are 4.31 for La, 2.39 for Mg, 4.16 for Ti and −2.68 for O. A line's dipole needn't follow from the mean Born charges, since their principal values run from 2.38 to 6.77 for Ti and from −4.08 to −1.72 for O.", "The remaining notes are on the crystal's structure and ground state.", "Learned potentials relaxed some other structures of this formula and put them higher, and DFT didn't calculate them, so one may still be lower.", "The magnetic order is undecided, since the lowest states are too close to rank with confidence.", "The gap depends on the order: in r²SCAN+U and on the same k-points, another state, with opposed spins and no net moment, has a gap that is 0.09 eV wider."]}, "run_times": {"this_property": ["r²SCAN+U finite-difference Γ-point phonons with their ground state (20 atoms, 96 k-points, spin-polarised): 24 min on 16 vCPUs (AMD EPYC).", "r²SCAN+U single point with Berry-phase polarisation, 61 runs (20 atoms, 245 k-points, spin-polarised): 55 s to 3.3 min each on 16 vCPUs, summing to 85 min.", "HSE06 single point (20 atoms, 36 k-points, spin-polarised): 12 min on 16 vCPUs (AMD EPYC).", "HSE06 DFPT permittivity and Born charges with their ground state (20 atoms, 36 k-points, further k-points of its own for the field's response, spin-polarised): 16 min on 32 vCPUs (Intel Xeon).", "Together these used 40 vCPU-hours."]}}